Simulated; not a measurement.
{"material": "amorphous Si₄₆Al₂₉Sr₂₅ oxide", "family": "silicate glasses and oxynitrides", "design": {"base": "Si", "second": "Al", "second_percent": 29, "third": "Sr", "third_percent": 25, "fourth": null, "fourth_percent": 0, "nitrogen": 0}, "nominal_atomic_percent": {"Al": 11.13, "O": 61.61, "Si": 17.66, "Sr": 9.6}, "method": "One cell of this glass, which learned potentials quenched from the melt and DFT then relaxed. One cell's values scatter about the glass's. Springs kept the hot anions from pairing. So fast a quench leaves more disorder than a real glass has, and the composition may really crystallise or unmix. VASP then calculated the cells in r²SCAN+rVV10 at one k-point, without spin. A cell counts as relaxed if no force is over 0.15 eV/Å. A learned potential proposes how the ions follow a strain or a field, and directions in which it slides are pinned. That can leave one cell's modulus a fifth too high. The moduli are Voigt's averages, an upper bound. Neighbours are counted within 1.32 times the cation's usual distance to its three nearest anions, and their means are over the cations. The mean bond length averages each kind of bond's median. The formation energy is from the elements' crystals and molecules, whose runs had their own cutoff and k-meshes, with no correction. The electrons' responses are plain r²SCAN's. The spectrum is of independent electrons on a finer mesh, with the empty bands raised by HSE06's shift. Tauc's line is fitted where α is 30,000 to 200,000 per cm, and no gap is given where it ends well below the cells' lowest transitions. The index is at 633 nm, from ε∞ in a finite field, with that spectrum's dispersion.", "check_against_measurements": {"summary": "Against measurements on dense films and bulk glasses of oxides and oxynitrides, this method's mean error, and its root-mean-square error in a change, were: density 1% low and 5% (45 cases); Young's modulus 18% low and 21% (29 cases); index 1% high and 3% (34 cases); dielectric constant κ 3% low and 37% (76 cases); Tauc gap 13% low and 23% (31 cases, and 1 with no value). Over amorphous materials of all sorts, they were 1% high and 2% for 50 bond lengths, and 1% high and 13% for 53 coordination numbers. No formation energy or thermal conductivity was compared.", "properties": {"density": {"bar": "met", "least_change_taken_as_resolved": "12%"}, "Young's modulus": {"bar": "missed, with an error in a change of 21% (23% among films), against a bar of 11% and 64% for predicting no change", "least_change_taken_as_resolved": "26%"}, "refractive index": {"bar": "missed, with an error in a change of 4.1% among films, against a bar of 3.5% and 19% for predicting no change", "least_change_taken_as_resolved": "7%"}, "dielectric constant κ": {"bar": "missed, with an error in a change of 37% (45% among films), against a bar of 15% and 90% for predicting no change", "least_change_taken_as_resolved": "57%"}, "Tauc gap": {"bar": "missed, with an error in a change of 23%, against a bar of 9% and 39% for predicting no change", "least_change_taken_as_resolved": "26%"}, "mean bond length": {"bar": "missed, with an error in a change of 2.7% among films, against a bar of 2% and 22% for predicting no change", "least_change_taken_as_resolved": "4%"}, "mean coordination number": {"bar": "missed, with an error in a change of 13% (15% among films), against a bar of 10% and 69% for predicting no change", "least_change_taken_as_resolved": "17%"}}}, "atoms_in_the_cell": {"Al": 12, "O": 64, "Si": 18, "Sr": 10}, "density_g_per_cm3": 3.129, "youngs_modulus_gpa": 65.691, "mean_coordination": 4.775, "mean_bond_length_angstrom": 2.033, "formation_energy_ev_per_atom": -3.172, "bulk_modulus_gpa": 54.173, "shear_modulus_gpa": 25.307, "failures": [], "structure_from_the_learned_potential": {"cubic_cell_side_angstrom": 11.36, "positions_angstrom": {"Al": [[0.246, 11.026, 9.809], [5.501, 7.198, 6.627], [5.598, 9.89, 2.404], [10.009, 3.673, 5.931], [9.923, 1.788, 11.218], [10.197, 5.925, 3.852], [9.472, 10.407, 0.799], [2.427, 10.332, 2.857], [8.229, 8.131, 10.222], [5.651, 7.278, 3.783], [8.869, 0.978, 5.284], [9.008, 3.535, 1.854]], "O": [[6.674, 2.752, 8.295], [5.951, 8.873, 6.933], [9.407, 5.067, 2.595], [6.314, 3.086, 10.799], [7.895, 4.719, 9.302], [7.356, 1.463, 6.031], [2.395, 6.5, 1.66], [2.456, 8.29, 8.379], [3.03, 9.735, 10.717], [0.072, 7.642, 1.466], [6.138, 0.251, 2.615], [8.593, 2.025, 10.061], [6.797, 7.307, 10.924], [8.182, 0.232, 1.048], [10.402, 9.977, 2.236], [5.314, 8.877, 9.521], [0.425, 5.267, 0.334], [4.979, 6.708, 2.323], [7.811, 9.024, 8.766], [0.309, 4.008, 6.387], [1.648, 7.301, 10.64], [9.352, 6.851, 10.012], [11.149, 9.082, 6.895], [0.547, 9.341, 9.83], [2.553, 1.8, 6.173], [10.399, 0.07, 11.025], [0.467, 5.733, 4.389], [8.548, 0.387, 3.677], [2.837, 4.46, 8.689], [0.608, 0.029, 5.762], [4.282, 7.139, 11.259], [4.602, 7.326, 5.156], [8.773, 8.973, 0.242], [4.023, 0.806, 0.205], [10.063, 2.15, 1.596], [9.183, 5.173, 5.18], [11.317, 2.783, 10.65], [2.2, 5.787, 6.412], [6.916, 4.002, 5.837], [9.512, 6.297, 7.542], [6.571, 8.725, 3.33], [6.979, 6.02, 3.926], [4.068, 3.916, 6.42], [3.182, 10.606, 6.03], [5.673, 9.455, 0.694], [7.527, 2.545, 2.292], [7.115, 6.551, 6.389], [4.493, 2.193, 4.367], [1.721, 0.564, 10.175], [8.985, 3.199, 7.23], [4.591, 6.162, 7.702], [1.183, 9.124, 3.469], [10.624, 4.813, 9.331], [1.875, 10.992, 1.335], [2.174, 0.434, 3.865], [11.176, 0.197, 8.201], [4.154, 4.669, 0.832], [10.09, 7.705, 3.649], [6.096, 11.101, 8.271], [4.026, 9.796, 3.11], [2.295, 3.831, 4.554], [9.986, 2.28, 4.891], [9.471, 10.953, 6.194], [9.303, 4.169, 0.196]], "Si": [[10.951, 10.685, 6.842], [2.717, 11.273, 11.319], [6.279, 9.54, 8.38], [1.304, 4.817, 5.382], [1.124, 6.69, 0.687], [7.492, 3.152, 9.709], [3.424, 5.09, 7.35], [7.515, 5.406, 5.319], [7.442, 2.845, 6.872], [11.16, 8.63, 2.747], [7.644, 0.896, 2.442], [2.073, 8.737, 9.862], [2.182, 0.343, 5.483], [5.454, 8.25, 11.01], [10.771, 4.296, 10.891], [3.454, 2.913, 5.298], [9.21, 5.627, 8.952], [3.94, 6.19, 1.249]], "Sr": [[5.453, 11.27, 5.575], [0.309, 7.077, 8.395], [11.202, 0.866, 3.178], [1.261, 2.561, 8.552], [2.396, 8.381, 5.846], [8.04, 7.148, 1.823], [5.046, 5.014, 9.972], [6.202, 0.466, 10.582], [4.875, 2.577, 1.88], [8.771, 8.414, 6.425]]}}, "structure_relaxed_by_dft": {"cubic_cell_side_angstrom": 11.314, "positions_angstrom": {"Al": [[0.246, 10.974, 9.764], [5.481, 7.175, 6.615], [5.575, 9.849, 2.395], [9.97, 3.657, 5.922], [9.873, 1.761, 11.172], [10.143, 5.907, 3.84], [9.42, 10.361, 0.793], [2.411, 10.292, 2.848], [8.205, 8.091, 10.159], [5.633, 7.265, 3.776], [8.832, 0.96, 5.263], [8.956, 3.524, 1.843]], "O": [[6.616, 2.748, 8.272], [5.95, 8.853, 6.873], [9.359, 5.053, 2.581], [6.296, 3.068, 10.788], [7.86, 4.703, 9.264], [7.325, 1.437, 6.014], [2.385, 6.498, 1.682], [2.482, 8.234, 8.35], [3.025, 9.683, 10.697], [0.047, 7.607, 1.475], [6.096, 0.255, 2.6], [8.555, 1.996, 10.008], [6.762, 7.265, 10.841], [8.138, 0.24, 1.031], [10.343, 9.948, 2.233], [5.307, 8.888, 9.466], [0.423, 5.226, 0.36], [4.989, 6.728, 2.289], [7.805, 8.988, 8.705], [0.318, 3.992, 6.363], [1.63, 7.259, 10.606], [9.334, 6.818, 9.97], [11.134, 9.03, 6.858], [0.553, 9.294, 9.775], [2.535, 1.817, 6.159], [10.353, 0.052, 10.977], [0.461, 5.725, 4.366], [8.507, 0.378, 3.658], [2.795, 4.463, 8.674], [0.609, 0.032, 5.73], [4.245, 7.126, 11.194], [4.578, 7.278, 5.144], [8.716, 8.932, 0.238], [4.015, 0.796, 0.22], [10.009, 2.139, 1.59], [9.142, 5.141, 5.165], [11.266, 2.752, 10.61], [2.186, 5.79, 6.394], [6.869, 3.965, 5.803], [9.491, 6.265, 7.494], [6.559, 8.71, 3.34], [6.947, 6.003, 3.916], [4.059, 3.928, 6.416], [3.183, 10.573, 6.02], [5.661, 9.414, 0.69], [7.482, 2.543, 2.291], [7.084, 6.506, 6.39], [4.505, 2.183, 4.376], [1.721, 0.557, 10.124], [8.939, 3.179, 7.215], [4.571, 6.161, 7.706], [1.164, 9.1, 3.466], [10.593, 4.778, 9.286], [1.848, 10.954, 1.333], [2.186, 0.448, 3.845], [11.121, 0.194, 8.165], [4.139, 4.664, 0.842], [10.027, 7.688, 3.662], [6.107, 11.09, 8.21], [4.002, 9.734, 3.095], [2.311, 3.84, 4.529], [9.951, 2.264, 4.882], [9.43, 10.88, 6.154], [9.247, 4.16, 0.186]], "Si": [[10.911, 10.632, 6.807], [2.703, 11.226, 11.277], [6.281, 9.527, 8.316], [1.306, 4.812, 5.359], [1.11, 6.657, 0.701], [7.459, 3.135, 9.678], [3.401, 5.097, 7.343], [7.477, 5.371, 5.305], [7.396, 2.82, 6.852], [11.093, 8.602, 2.752], [7.601, 0.897, 2.43], [2.076, 8.686, 9.826], [2.185, 0.356, 5.467], [5.427, 8.225, 10.943], [10.728, 4.268, 10.85], [3.46, 2.918, 5.291], [9.183, 5.596, 8.905], [3.925, 6.19, 1.244]], "Sr": [[5.449, 11.209, 5.529], [0.346, 7.007, 8.344], [11.165, 0.868, 3.17], [1.251, 2.541, 8.498], [2.384, 8.356, 5.81], [7.988, 7.092, 1.787], [5.02, 4.972, 9.939], [6.184, 0.455, 10.535], [4.838, 2.564, 1.883], [8.765, 8.354, 6.348]]}}, "run_times": ["melt and quench on the learned potential PET-MAD-S 1.6 (with VASP's single points, to correct its pressure), 6 runs (99 to 104 atoms): 6,743 to 7,274 s each on 4 vCPUs (AMD EPYC).", "r²SCAN+rVV10 relaxation in VASP, 6 runs (99 to 104 atoms): 337 to 1,379 s each on 16 vCPUs (AMD EPYC, Intel Xeon).", "r²SCAN response to a field in VASP, 4 runs (99 to 104 atoms): 1,061 to 1,781 s each on 16 vCPUs (AMD EPYC).", "r²SCAN+rVV10 force constants in VASP, 4 runs (99 to 104 atoms): 447 to 743 s each on 16 vCPUs (AMD EPYC, Intel Xeon).", "r²SCAN+rVV10 elastic constants in VASP, 6 runs (99 to 104 atoms): 1,083 to 1,846 s each on 16 vCPUs (AMD EPYC, Intel Xeon).", "HSE06 levels in VASP, 4 runs (99 to 104 atoms): 148 to 315 s each on 16 vCPUs (AMD EPYC, Intel Xeon).", "r²SCAN optical spectrum in VASP, 4 runs (99 to 104 atoms): 494 to 805 s each on 16 vCPUs (AMD EPYC, Intel Xeon)."]}